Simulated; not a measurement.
{"formula": "SmMnO3", "space_group": "Pnma", "property": "band gap and magnetic moments under pressure", "method": {"name": "r²SCAN+U (U = 1.7 eV on Mn), from cells of slightly less and more volume with the shape and atoms relaxed, at 0 K", "program": "our DFT code", "known_error": "In our tests of r²SCAN on nine mostly stiff crystals without moments, the gap's dE/d ln V was on average 1.0 eV from the measured one and its dE/dP 7 meV per GPa, though a soft crystal's error per GPa can be many times that, and those tests say nothing of a magnet's slopes; none of those tests used our PAW files with 4f in the core."}, "notes": ["With 4f held in the core, the band edges are those of the other electrons, and the real crystal may have a 4f level between them.", "The remaining notes are on the crystal's structure and ground state.", "Sm is calculated as trivalent, with its 4f electrons held in the core, so their moment and levels are left out. Its PAW file is pslibrary's, regenerated with an added f projector that was set by agreement with VASP.", "Sm's empty 4f level may really lie below the conduction band, and narrow the gap.", "In our tests on oxides, the gap in r²SCAN with a U missed measured ones by 0.5 eV on average, and was about as often too wide as too narrow.", "r²SCAN+U can choose the wrong magnetic order, or give one to a crystal that really has none."], "values": {"gap_slope_with_pressure_meV_per_GPa": -42.8, "gap_slope_with_log_volume_eV": 6.82, "least_direct_gap_slope_with_log_volume_eV": 6.71, "log_moment_slope_with_log_volume": 0.16, "hydrostatic_bulk_modulus_GPa": 159}, "measured": ["The measured bulk modulus is 149 ± 6 GPa, at room temperature, by x-ray diffraction under pressure, on a powder (Mota et al., arXiv:1402.6987, 2014).", "A bulk modulus that is fitted to volumes under pressure depends on how fast the fit lets it rise with pressure, and can be off by several per cent. At room temperature it also tends to lie below its value at 0 K.", "Measured: bulk modulus 149 GPa (orthorhombic perovskite, 300 K, synchrotron powder XRD in diamond anvil cell)."], "structure": {"cell": {"a": 5.867, "b": 7.503, "c": 5.365}, "sites": [["Sm", "4c", 0.0781, 0.25, 0.4833], ["Mn", "4a", 0, 0, 0], ["O", "4c", 0.4709, 0.25, 0.6004], ["O", "8d", 0.1785, 0.5492, 0.7087]], "relaxed_in": "r²SCAN+U (U = 1.7 eV on Mn)", "starting_structure": "a measured one from the Crystallography Open Database"}, "ground_state": {"method": "r²SCAN+U", "program": "our DFT code", "energy_above_hull_meV_per_atom": 0, "band_gap_eV": 0.38, "magnetic_order_without_4f_moments": "ferromagnetic"}, "notes_on_the_results": {"notes": ["With 1% less and more volume (steps of 0.01 in ln V), and the shape and atoms relaxed, in the same magnetic order, the pressure changes by +1.64 and −1.55 GPa, which is a bulk modulus of 159 GPa. Each 1% of volume changes a by 0.56%, b by 0.14% and c by 0.30%.", "The r²SCAN+U gap changes by −69 meV when squeezed and by +68 meV when stretched, so dE/d ln V is 6.82 eV and dE/dP is −42.8 meV per GPa.", "The least direct gap changes by −67 meV when squeezed and by +67 meV when stretched, so its dE/d ln V is 6.71 eV and its dE/dP is −42.1 meV per GPa.", "The integral of the spin density's size, which is 0.84 μB per atom, changes by −0.16% when squeezed and by +0.16% when stretched, so d ln m/d ln V is 0.16. The net moment doesn't change.", "The remaining notes are on the crystal's structure and ground state.", "The gap depends on the magnetic order: on the k-points of the final runs in r²SCAN+U, an order with opposed spins at +4.5 meV per Mn has a gap about 1.0 eV wider than the given order's."]}, "run_times": {"this_property": ["Our DFT code, r²SCAN+U relaxation in a fixed cell, 6 runs (20 atoms, 160 k-points, spin-polarised): from 19 s (1 step) to 41 s (4 steps) on 16 vCPUs (AMD EPYC), summing to 3.1 min.", "Our DFT code, r²SCAN+U single point with band energies, 3 runs (20 atoms, 160 k-points, bands at 43 k-points, spin-polarised): 18 to 19 s each on 16 vCPUs (AMD EPYC), summing to 56 s.", "Together these used 64 vCPU-minutes."]}}